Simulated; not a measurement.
{"formula": "Zr4ON3F5", "space_group": "P2_1/c", "property": "spin–orbit splittings at the band edges", "method": {"name": "r²SCAN with spin–orbit coupling", "program": "dft", "known_error": "In our tests on 11 semiconductors with no atom heavier than tellurium, r²SCAN's split-off energies were typically 5% under the measured ones (in Carrier and Wei, arXiv:cond-mat/0403409), while its gaps are usually too narrow, and its spin splittings have had only one test against measurement (Sakano et al., arXiv:1205.3005)."}, "notes": ["The bands, and so the gap, were made self-consistent with spin–orbit coupling, with no atom moved.", "The crystal has an inversion, which with time reversal keeps every level twofold, so no band's spins are split.", "Coordinates of k are in the reciprocal axes of the conventional cell.", "The remaining notes are on the crystal's structure and ground state.", "The gap in r²SCAN is typically 20 to 30% too narrow, by our tests."], "values": {"r²SCAN_gap_without_the_coupling_eV": 2.83, "r²SCAN_gap_with_the_coupling_eV": 2.83, "valence_top_at": "Γ", "conduction_bottom_at": "zone-boundary point k = (0.5, 0, 0)", "valence_spin_splitting_meV": 0, "valence_spin_splitting_coefficient_α_eV_Å": 0, "conduction_spin_splitting_meV": 0, "conduction_spin_splitting_coefficient_α_eV_Å": 0}, "structure": {"cell": {"a": 5.148, "b": 5.37, "c": 21.549, "beta": 90.31}, "sites": [["Zr", "4e", 0.1867, 0.2099, 0.1279], ["Zr", "4e", 0.1903, 0.7338, 0.75], ["Zr", "4e", 0.1982, 0.733, 0.5007], ["Zr", "4e", 0.1989, 0.2169, 0.3717], ["O", "4e", 0.0154, 0.0372, 0.5601], ["N", "4e", 0.0295, 0.0373, 0.938], ["N", "4e", 0.0408, 0.0049, 0.6856], ["N", "4e", 0.0435, 0.0056, 0.8123], ["F", "4e", 0.424, 0.1216, 0.2515], ["F", "4e", 0.4313, 0.6277, 0.6514], ["F", "4e", 0.4355, 0.6388, 0.8506], ["F", "4e", 0.452, 0.1182, 0.0477], ["F", "4e", 0.4755, 0.1215, 0.4488]], "relaxed_in": "r²SCAN", "starting_structure": "a calculated one from the Materials Project"}, "ground_state": {"method": "r²SCAN", "program": "dft", "energy_above_hull_meV_per_atom": 0, "magnetic_order": "none"}, "notes_on_the_results": {"notes": ["Without the coupling, neither edge is a threefold level that lies clear of the other bands, so no split-off energy is given."]}, "run_times": {"this_property": ["r²SCAN+SOC single point with band energies (52 atoms, 18 k-points, with a search for the band edges over many further k-points): 81 s on 16 vCPUs (AMD EPYC)."]}}